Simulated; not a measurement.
{"formula": "Ba2AgF8", "space_group": "Immm", "property": "altermagnetism and spin splitting", "method": {"name": "r²SCAN", "program": "dft", "known_error": "Its classing of a given order agreed with a second analysis for all 137 antiferromagnets in our tests, so it is as sure as the calculated order and structure."}, "notes": ["The remaining notes are on the crystal's structure and ground state.", "Where the moments lie on non-metals, the gap in r²SCAN can be far narrower than a hybrid functional's.", "r²SCAN can choose the wrong magnetic order, or give one to a crystal that really has none."], "caution": "The crystal's structure or ground state is in some doubt; see the notes after the results.", "values": {"is_altermagnet": false, "largest_spin_moment_within_a_sphere_μB": 0.47}, "structure": {"cell": {"a": 4.692, "b": 5.313, "c": 13.539}, "sites": [["Ag", "2a", 0, 0, 0], ["Ba", "4i", 0, 0, 0.3189], ["F", "4h", 0, 0.1891, 0.5], ["F", "4j", 0.5, 0, 0.2204], ["F", "8l", 0, 0.2412, 0.1072]], "relaxed_in": "r²SCAN", "starting_structure": "a calculated one from the Alexandria database"}, "ground_state": {"method": "r²SCAN", "program": "dft", "energy_above_hull_meV_per_atom": 40, "magnetic_order": "antiferromagnetic"}, "notes_on_the_results": {"notes": ["In the calculated order, spins are parallel out to 3.30 Å, and opposed in all of the F1–F1 pairs at 4.69 Å and in all at 5.10 Å. An element's sites are numbered as they come in the structure. The real crystal's pattern can be another.", "It isn't an altermagnet, since a translation takes one spin's atoms to the other's, which makes the two spins' bands the same at every k-point. None of the orders that were searched is one.", "The remaining notes are on the crystal's structure and ground state.", "Started from a learned potential's guess instead, DFT relaxes the crystal into another form, with space group C2/m and 15.28 Å³ per atom, which is 29 meV per atom lower, and which the energy above the hull doesn't count."]}}